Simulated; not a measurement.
{"formula": "NbCoAs", "space_group": "Pnma", "property": "electron–phonon coupling and superconductivity", "method": {"name": "An attempt at harmonic phonons and their coupling to the electrons by linear response in r²SCAN, without spin–orbit coupling, and then at the isotropic Eliashberg equations, with an assumed μ* of 0.13, the conventional value (arXiv:cond-mat/9604124), which we take at the phonons' root mean square energy", "program": "dft", "known_error": "In our tests on 39 superconductors it gave 0.3 to 5.5 times the measured transition temperature, and typically 1.3 times, on 20 its λ was typically 1.5 times the value inferred from experiment, and a few metals that hardly superconduct, or don't, got transitions of up to 12 K."}, "notes": ["Spin fluctuations are left out, and if they are strong here they would lower the transition, or remove it.", "The remaining notes are on the crystal's structure and ground state.", "r²SCAN puts the magnetic metals Cr, Fe and Co too low in energy beside many of their compounds, so one that has been made can seem unstable, most of all where that element is among its competing phases.", "r²SCAN can give a metal moments that are too large, or that the real one lacks, and can choose the wrong order."], "caution": "Some of these results are doubtful; see the notes after them.", "values": {"electron_phonon_coupling_lambda": null, "superconducting_temperature_K": null}, "structure": {"cell": {"a": 6.302, "b": 3.715, "c": 7.139}, "sites": [["Nb", "4c", 0.02, 0.25, 0.1712], ["Co", "4c", 0.1462, 0.25, 0.5659], ["As", "4c", 0.28, 0.25, 0.8793]], "relaxed_in": "r²SCAN", "starting_structure": "a calculated one from the Materials Project"}, "ground_state": {"method": "r²SCAN", "program": "dft", "energy_above_hull_meV_per_atom": 32, "magnetic_order": "ferromagnetic"}, "notes_on_the_results": {"notes": ["No value is given. The ground state has moments, which a run in PBEsol didn't keep, and this calculation is of the crystal without them.", "The run's numbers follow all the same. They may be far off.", "The DFT code relaxed the crystal again in r²SCAN, where its volume is 0.7% smaller. Linear response gave its harmonic phonons and their coupling to the electrons, on a mesh that stands for a supercell 11 Å wide. The electrons' smearing of 0.4 eV, with which the phonons were calculated, can hide a weak charge-density wave. For the sums over the Fermi surface, the phonons and their coupling were interpolated onto a much denser mesh.", "Coupling: λ = 0.72, with 0.75 states per eV per atom at r²SCAN's Fermi level. The phonons that couple have a logarithmic mean of 15.0 meV and a root mean square of 17.8 meV, so λ⟨ω²⟩ = 227 meV². That product goes inversely as the mass of the atoms that move, so it weighs light atoms most, and compares the strength of scattering only between crystals of like masses. The highest phonon is 37.9 meV.", "Phonons under 15.1 meV give half of λ. By wavevector, the 42% of the zone that couples most strongly gives half. The three lowest of the 36 branches give 32%. By the atoms that move, Nb gives 0.27, Co gives 0.25 and As gives 0.20.", "Transition: the isotropic Eliashberg equations give 4.7 K with an assumed repulsion of μ* = 0.13 at the phonons' root mean square energy, 6.2 K with 0.10 and 3.3 K with 0.16. McMillan's formula gives 5.0 K, and Allen and Dynes's 5.2 K.", "The anisotropic equations, which let the gap vary over the Fermi surface as it can in a clean crystal, and follow the density of states away from the Fermi level, give 4.9 K. At a quarter of that temperature, the middle 90% of the states at the Fermi level have gaps of 0.53 to 0.88 meV, a spread of 46% of their mean.", "The coupling makes the electrons 1 + λ = 1.72 times as heavy, and with that their heat capacity over the temperature is γ = 9.17 mJ/(mol K²) per formula unit. The bands alone give a plasma energy of E = 2.5 eV and a Fermi speed of v = 0.21 × 10⁶ m/s, in the mean over directions. Without defects, the London penetration depth is then ħc√(1 + λ)/E = 103 nm. Mitrović's fit gives a superconducting gap of Δ = 0.727 meV for the isotropic transition, and so a coherence length of ħv/(πΔ(1 + λ)) = 35.4 nm.", "With an eighth of the points on the mesh for the Fermi surface, λ comes out within 1%, and the transition within 0.1 K. The full mesh's density of states is within 3% of the converged one. The phonons' own mesh wasn't refined. At q = (0, 0, 0.5), q = (0, 0.5, 0), q = (0, 0.5, 0.5), q = (0.5, 0, 0.5), q = (0.5, 0.5, 0) and q = (0.5, 0.5, 0.5) in the reciprocal axes of the cell that is given, where a distortion would double the primitive cell, the phonons are merely interpolated, so an instability there could be missed."]}, "run_times": {"this_property": ["r²SCAN single point, 2 runs (12 atoms): 12 s (48 k-points) and 39 s (540 k-points) on 4 vCPUs (Intel Xeon).", "r²SCAN relaxation (12 atoms, 224 k-points, 6 steps): 14 s on 16 vCPUs (Intel Xeon).", "r²SCAN DFPT electron–phonon coupling with its ground state, Boltzmann resistivity and Eliashberg equations (12 atoms, 324 k-points, 12-point q-mesh, 6,144-point fine k- and q-mesh): 74 min on 60 vCPUs (Intel Xeon).", "Together these used 74 vCPU-hours."]}}